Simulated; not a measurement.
{"formula": "TiRh3", "space_group": "Pm-3m", "property": "relaxed structure and ground state", "method": {"name": "revPBE", "program": "dft", "in_general": "The crystal is relaxed with density functional theory in a plane-wave PAW code, using revPBE, a GGA functional, with spin. DFT starts from a learned potential's guess (PET-MAD or PET-OMat) where that lies near the starting structure, and from the starting structure too where the guess goes far. A few collinear magnetic orders are tried wherever a moment survives, and the relaxation keeps the starting symmetry unless such an order lowers it. All this is at 0 K, for perfectly ordered crystals, without zero-point energy, spin–orbit coupling, a Hubbard U or long-range dispersion forces."}, "structure": {"cell": {"a": 3.866}, "sites": [["Ti", "1a", 0, 0, 0], ["Rh", "3c", 0, 0.5, 0.5]], "relaxed_in": "revPBE", "starting_structure": "a measured one from the Crystallography Open Database", "before_relaxation": {"space_group": "Pm-3m", "cell": {"a": 3.822}, "sites": [["Ti", "1a", 0, 0, 0], ["Rh", "3c", 0, 0.5, 0.5]]}}, "values": {"volume_Å3_per_atom": 14.45, "density_g_per_cm3": 10.25, "formation_energy_eV_per_atom": -0.62, "band_gap_eV": 0.0, "magnetic_order": "none"}, "measured": ["Measured at an unlisted temperature: a = 3.822 Å (Transactions of the American Institute of Mining, Metallurgical and Petroleum Engineers 215, 976, 1959; COD 1537861). The relaxed volume is 3.5% larger."], "notes_on_the_results": {"notes": ["Relaxed TiRh₃: space group Pm-3m, 4 atoms in the primitive cell, 14.45 Å³ per atom, 10.25 g/cm³", "Neighbours: Ti has 12 Rh at 2.73 Å [cuboctahedron]. Rh has 4 Ti at 2.73 Å and 8 Rh at 2.73 Å [cuboctahedron]. The shortest Ti–Ti distance is 3.87 Å.", "Formation energy: −0.620 eV per atom, from hcp Ti (space group P6_3/mmc) and fcc Rh (space group Fm-3m).", "Magnetism: no moments. No lower state came from starting with parallel or opposed spins.", "Band gap (revPBE): none, so it is a metal. The density of states at the Fermi level, averaged over about 0.1 eV, is 0.95 per eV per atom."]}, "run_times": {"this_calculation": ["revPBE single point, 16 runs: from 3 s (4 atoms, 256 k-points, spin-polarised) to 17 s (8 atoms, 432 k-points, spin-polarised, light settings) on 4 vCPUs (Intel Xeon), summing to 1.9 min.", "revPBE relaxation, 2 runs (4 atoms, 5 steps): 4 s (686 k-points) and 10 s (3,456 k-points) on 4 vCPUs (Intel Xeon).", "revPBE single point with band energies (4 atoms, 686 k-points, bands at 140 k-points): 6 s on 4 vCPUs (Intel Xeon).", "Together these used 8.9 vCPU-minutes."]}}